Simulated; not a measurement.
{"formula": "Na2CdZn2O4", "space_group": "C2/m", "property": "relaxed structure and formation energy", "method": {"name": "r²SCAN", "program": "dft", "known_error": "On oxides and halides in our tests, it missed measured formation enthalpies by 0.07 eV per atom and volumes by 1% on average. Its competing phases and elements may have used any of our builds. Put on one zero, their energies agreed within 0.13 meV per atom in nine of ten, but about one magnetic run in fifty ended in another state."}, "notes": ["A learned potential took the relaxation's first steps, and DFT finished it. No distortion of lower symmetry was looked for, except any that an order of spins or orbitals brings, so the crystal may be unstable against one.", "The hull is built from a list of measured and predicted phases of these elements, in the same method. Most of those were relaxed by a learned potential and then loosely by DFT, which in a few left the potential's cell as it was.", "A label such as O1 counts that element's sites, in the structure's order.", "The formation energy is relative to bcc Na, hcp Cd, hcp Zn and O₂ molecules.", "Our list of phases has no other structure of this formula, so none was compared.", "The gap of an oxide of Zn, Cd, In or tetravalent Sn in r²SCAN is often half the real one."], "values": {"formation_energy_eV_per_atom": -1.489, "energy_above_hull_meV_per_atom": 24, "cohesive_energy_eV_per_atom": 3.44, "band_gap_eV": 1.44, "gap_is_direct": false, "least_direct_gap_eV": 1.49, "density_g_per_cm3": 4.88, "volume_Å3_per_atom": 13.35, "magnetic_order": "none", "dimensions_of_bonding": 3, "is_polar": false, "nearest_neighbours_Å": {"Zn–O": 1.9, "Cd–O": 2.31, "Na–O": 2.36}, "neighbours": {"Na": "5 O (2 at 2.36 and 3 at 2.44 Å) [NaO₅ square pyramid]", "Cd": "6 O (4 at 2.31 and 2 at 2.46 Å) [CdO₆ octahedron, angles 83 to 97°]", "Zn": "4 O (1 at 1.90, 1 at 1.95 and 2 at 2.09 Å) [ZnO₄, with angles of 95, 104, 105 and 147°]", "O1": "3 Zn (1 at 1.95 and 2 at 2.09 Å), 2 Na at 2.44 Å and 1 Cd at 2.46 Å", "O2": "1 Zn at 1.90 Å, 2 Cd at 2.31 Å and 3 Na (2 at 2.36 and 1 at 2.44 Å)"}, "shortest_distances_of_other_pairs_Å": {"Zn–Zn": 2.74, "Cd–Zn": 2.96, "Na–Zn": 3.02, "Na–Na": 3.15, "Na–Cd": 3.26, "Cd–Cd": 3.29}, "lowest_mixture_of_other_formulas": [{"formula": "Na2Zn2O3", "space_group": "P4_32_12", "share_of_atoms": 0.778, "formation_energy_eV_per_atom": -1.585, "structure_is_from": "the Materials Project"}, {"formula": "CdO", "space_group": "Fm-3m", "share_of_atoms": 0.222, "formation_energy_eV_per_atom": -1.257, "structure_is_from": "the Materials Project"}], "energy_above_that_mixture_meV_per_atom": 24}, "structure": {"cell": {"a": 10.965, "b": 3.289, "c": 8.233, "beta": 125.98}, "sites": [["Na", "4i", 0.1865, 0, 0.8024], ["Cd", "2a", 0, 0, 0], ["Zn", "4i", 0.3673, 0, 0.6334], ["O", "4i", 0.2369, 0, 0.3401], ["O", "4i", 0.432, 0, 0.129]], "relaxed_in": "r²SCAN", "before_relaxation": {"source": "a calculated one from the Alexandria database", "space_group": "C2/m", "cell": {"a": 11.169, "b": 3.34, "c": 8.403, "beta": 126.03}, "sites": [["Na", "4i", 0.1846, 0, 0.8009], ["Cd", "2a", 0, 0, 0], ["Zn", "4i", 0.3652, 0, 0.6353], ["O", "4i", 0.2397, 0, 0.3419], ["O", "4i", 0.4327, 0, 0.1287]]}}, "notes_on_the_results": {"notes": ["Through its 5 O, Na shares edges with 4 Na, 3 Cd and 1 Zn, and corners with 2 Cd and 7 Zn. Through its 6 O, Cd shares edges with 6 Na, 2 Cd and 4 Zn, and corners with 4 Na and 2 Zn. Through its 4 O, Zn shares edges with 1 Na, 2 Cd and 2 Zn, and corners with 7 Na, 1 Cd and 2 Zn (Zn–O–Zn 104°).", "No moments survive from a start with parallel spins.", "The band gap is indirect, from the zone-boundary point k = (1, 0, −0.5) to Γ. The least direct gap lies at Γ. Here k is in the reciprocal axes of the conventional cell."]}, "run_times": {"relaxation_and_ground_state": ["The learned potential PET-MAD, first guess at the structure, which DFT may not use (9 atoms): 19 s on 4 vCPUs (AMD EPYC).", "r²SCAN single point, 2 runs (9 atoms): 7 s (81 k-points, spin-polarised) and 10 s (300 k-points) on 4 vCPUs (AMD EPYC).", "r²SCAN relaxation (9 atoms, 81 k-points, 6 steps): 8 s on 4 vCPUs (AMD EPYC).", "r²SCAN single point with band energies, 2 runs (9 atoms, 81 k-points): 8 s (bands at 10 k-points) and 15 s (bands at 157 k-points) on 4 vCPUs (AMD EPYC).", "Together these used 4.5 vCPU-minutes."]}}